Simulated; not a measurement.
{"formula": "BiFe2I8", "space_group": "Cm", "property": "relaxed structure and formation energy", "method": {"name": "r²SCAN+U+rVV10 (U = 2.5 eV on Fe)", "program": "dft", "known_error": "On oxides and halides with a U in our tests, it missed measured formation enthalpies by 0.03 eV per atom and volumes by 2% on average. Its competing phases and elements may have used any of our builds. Put on one zero, their energies agreed within 0.13 meV per atom in nine of ten, but about one magnetic run in fifty ended in another state."}, "notes": ["A learned potential took the relaxation's first steps, and DFT finished it. No distortion of lower symmetry was looked for, except any that an order of spins or orbitals brings, so the crystal may be unstable against one.", "The values with spin–orbit coupling rest on a further run, with no atom moved and the spins started along c. All the others leave it out. In our tests on four compounds of Pb, formation energies lay 0.12 eV per atom below measured enthalpies on average without the coupling, and 0.03 below with it.", "The hull is built from a list of measured and predicted phases of these elements, in the same method. Most of those were relaxed by a learned potential and then loosely by DFT, which in a few left the potential's cell as it was.", "The energies of the metals with a U, and of O₂, F₂ and Cl₂, each have a shift that is fitted to measured formation enthalpies.", "A label such as Fe1 counts that element's sites, in the structure's order.", "Our list of phases has no other structure of this formula, so none was compared.", "Its gap is called direct or indirect in the zone of the magnetic cell, which is twice as large as the crystal's primitive cell and folds its bands.", "In our tests on five chlorides and bromides, the gap in r²SCAN with a U was up to 1.5 eV too narrow.", "With spin–orbit coupling a gap in r²SCAN+U+rVV10 is usually too narrow, so it needn't be nearer the real one than the gap without.", "r²SCAN+U+rVV10 can choose the wrong magnetic order, or give one to a crystal that really has none.", "With a U, an order of the d orbitals can distort a crystal far more than it really does."], "caution": "Some of these results are doubtful; see the notes after them.", "structure": {"cell": {"a": 14.969, "b": 8.525, "c": 7.004, "beta": 92.92}, "sites": [["Bi", "2a", 0, 0, 0], ["Fe", "2a", 0.1764, 0, 0.6259], ["Fe", "2a", 0.8183, 0, 0.3905], ["I", "2a", 0.1728, 0, 0.2441], ["I", "2a", 0.3384, 0, 0.7568], ["I", "2a", 0.6579, 0, 0.2688], ["I", "2a", 0.8129, 0, 0.7578], ["I", "4b", 0.0783, 0.2448, 0.7507], ["I", "4b", 0.4045, 0.2578, 0.269]], "relaxed_in": "r²SCAN+U+rVV10 (U = 2.5 eV on Fe)", "before_relaxation": {"source": "a calculated one from the Alexandria database", "space_group": "C2/m", "cell": {"a": 13.953, "b": 10.914, "c": 7.194, "beta": 96.76}, "sites": [["Bi", "2a", 0, 0, 0], ["Fe", "4i", 0.1949, 0, 0.6432], ["I", "4i", 0.1914, 0, 0.2813], ["I", "4i", 0.3687, 0, 0.7767], ["I", "8j", 0.1005, 0.1881, 0.7632]]}}, "values": {"formation_energy_eV_per_atom": -0.337, "energy_above_hull_meV_per_atom": 84, "band_gap_eV": 0.99, "gap_is_direct": false, "least_direct_gap_eV": 1.07, "density_g_per_cm3": 4.97, "volume_Å3_per_atom": 40.57, "magnetic_order": "antiferromagnetic", "kind_of_order_is_decided_in_this_method": true, "net_moment_μB_per_formula_unit": 0.0, "formation_energy_with_spin_orbit_eV_per_atom": -0.303, "band_gap_with_spin_orbit_eV": 0.86, "dimensions_of_bonding": 1, "is_polar": true, "nearest_neighbours_Å": {"Fe–I": 2.51, "Bi–I": 3.0}, "neighbours": {"Bi": "6 I at 3.00 to 3.20 Å [BiI₆ octahedron, angles 81 to 95°]", "Fe1": "4 I (1 at 2.55, 1 at 2.67 and 2 at 2.72 Å) [FeI₄ tetrahedron, angles 100 to 114°]", "Fe2": "4 I (1 at 2.51, 1 at 2.58 and 2 at 2.60 Å) [FeI₄ tetrahedron, angles 105 to 112°]", "I1, I4, I5 and I6": "1 Fe at 2.58 to 2.72 Å and 1 Bi at 3.00 to 3.20 Å (Fe–I–Bi 84 to 123°)", "I2 and I3": "1 Fe at 2.51 to 2.55 Å"}, "shortest_distances_of_other_pairs_Å": {"Bi–Fe": 3.81}, "lowest_mixture_of_other_formulas": [{"formula": "FeI2", "space_group": "C2/m", "share_of_atoms": 0.545, "formation_energy_eV_per_atom": -0.431, "structure_is_from": "the Materials Project"}, {"formula": "BiI3", "space_group": "R-3", "share_of_atoms": 0.364, "formation_energy_eV_per_atom": -0.513, "structure_is_from": "the Materials Project"}, {"formula": "I2", "share_of_atoms": 0.091}], "energy_above_that_mixture_meV_per_atom": 84}, "notes_on_the_results": {"notes": ["The crystal's relaxation began in space group C2/m with 11 atoms in the primitive cell, and didn't keep that symmetry.", "Through its 6 I, Bi shares edges with 2 Fe, and corners with 2 Fe. Through its 4 I, each Fe shares an edge with 1 Bi, and a corner with 1 Bi.", "The strongest bonds, judged by their lengths, form chains, and the shortest contact between those is I–I at 4.10 Å.", "The formation energy is relative to rhombohedral Bi, Fe's fitted energy and solid I₂.", "Occupations of the d shells' natural orbitals, out of 1 for each spin, with U = 2.5 eV on Fe: Fe1, majority 1.00 × 4, 0.99 and minority 0.98, 0.13, 0.11, 0.09, 0.04; Fe2, majority 1.00 × 5 and minority 0.33 × 2, 0.26, 0.14, 0.10.", "The electrons with a U may settle in several states, and this is the lowest that a search found in this cell. The orbitals with a U have less symmetry than the starting structure, and the atoms were free to follow.", "Spin–orbit coupling changes the gap by at most a third, and on average narrows the direct gaps by under a third of the least one, so the bands are taken not to be inverted by it. Its band edges weren't searched for again with spin–orbit coupling, so its gap with that may be too wide."]}, "run_times": {"relaxation_and_ground_state": ["The learned potential PET-OMat, first guess at the structure, which DFT may not use (11 atoms): 6 s on 4 vCPUs (AMD EPYC).", "r²SCAN+U+rVV10 single point, 6 runs (11 atoms): from 48 s to 1.8 min (both of those: 24 k-points, spin-polarised) on 4 vCPUs (Intel Xeon), summing to 6.7 min.", "r²SCAN+U+rVV10 single point, 24 runs (spin-polarised): from 15 s (22 atoms, 8 k-points, light settings) to 82 s (22 atoms, 24 k-points, light settings) on 16 vCPUs, summing to 15 min.", "r²SCAN+U+rVV10 search for the lowest filling of the orbitals, 3 runs (spin-polarised, light settings): from 3.0 min (22 atoms, 4 k-points) to 25 min (11 atoms, 9 k-points) on 4 vCPUs (Intel Xeon), summing to 36 min.", "r²SCAN+U+rVV10 relaxation, 7 runs (spin-polarised): from 27 s (11 atoms, 48 k-points, 2 steps) to 2.9 min (22 atoms, 48 k-points, 6 steps) on 16 vCPUs, summing to 8.4 min.", "r²SCAN+U+rVV10 single point with band energies, 3 runs (22 atoms, spin-polarised): from 38 s (8 k-points, bands at 11 k-points) to 4.3 min (48 k-points, bands at 56 k-points) on 16 vCPUs (Intel Xeon), summing to 8.9 min.", "r²SCAN+U+rVV10+SOC single point with band energies (22 atoms, 8 k-points, bands at 11 k-points): 2.3 min on 16 vCPUs (Intel Xeon).", "Together these used 12 vCPU-hours."]}}